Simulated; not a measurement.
{"formula": "GdPdP", "space_group": "P6_3/mmc", "property": "optical response and colour of a metal", "method": {"name": "r²SCAN", "program": "dft", "known_error": "In our tests on 21 metals, its reflectance near 633 nm missed the measured one by 4 percentage points in the median, but by 19 to 28 in copper, TiN and AuAl₂, and in an earlier test by 38 in VN."}, "notes": ["The spectrum is that of independent particles, without local fields or spin–orbit coupling. The free electrons' damping isn't calculated, but taken as 0.1 eV. The transitions between bands are smeared by 0.1 eV, and their lifetimes, which would smooth peaks and dips, are left out.", "A reflectance is a flat surface's at normal incidence, and the colour is that of its mirror reflection in daylight. They and ε are means over polarisations. The film is free-standing and has that mean ε, and the sunlight is AM1.5G. The sphere is far smaller than the wavelength, and a value for a range is a mean over photon energy.", "These are the figures of the magnetic order that is given, and can change much with that order. The plasma energy and colour can be far off if the moments are false. r²SCAN misplaces the f levels of Gd, so the transitions from or to them are unreliable.", "The lowest plasmon is taken as the first energy at which ε₁ rises through zero with an ε₂ under 2, or under 5 if that zero is sharp. The strongest peak of energy loss can lie far higher. Over 8 eV ε₁ often grazes zero, so the plasmon can be many eV wide, and another zero could have counted. Its energy hasn't been tested against measurement.", "The remaining notes are on the crystal's structure and ground state.", "r²SCAN can choose the wrong magnetic order in a metal."], "caution": "The crystal's structure or ground state is in some doubt; see the notes after the results.", "structure": {"cell": {"a": 4.168, "c": 7.653}, "sites": [["Gd", "2a", 0, 0, 0], ["Pd", "2c", "1/3", "2/3", 0.25], ["P", "2d", "1/3", "2/3", 0.75]], "relaxed_in": "r²SCAN", "starting_structure": "a calculated one from the Materials Project"}, "values": {"unscreened_plasma_energy_of_free_electrons_eV": 2.78, "least_unscreened_plasma_energy_over_polarisations_eV": 2.04, "polarisation_of_plasmon_and_onset": "across c", "lowest_plasmon_eV": 16.3, "interband_onset_eV": null, "reflectance_percent": {"450 nm": 38, "550 nm": 44, "633 nm": 51, "650 nm": 51}, "permittivity_at_633_nm": {"ε1": 5.2, "ε2": 20}, "interband_ε2": {"0.5 eV": 4.2, "0.75 eV": 1.8, "1 eV": 3.6, "1.25 eV": 13, "1.5 eV": 14, "2 eV": 19, "3 eV": 11, "5 eV": 7.8}, "colour_CIELAB": {"L*": 73, "a*": 3, "b*": 8, "C*": 8}, "sunlight_absorbed_by_an_opaque_piece_percent": 56, "daylight_through_a_10_nm_film_percent": 30, "width_of_hyperbolic_range_eV": 0.15, "absorption_of_a_small_sphere_in_water_um2_per_um3": {"400 to 700 nm": 15, "700 to 1350 nm": 3.0}, "mean_interband_ε2_from_800_to_2500_nm": 7.3}, "ground_state": {"method": "r²SCAN", "program": "dft", "energy_above_hull_meV_per_atom": 0, "magnetic_order": "ferromagnetic"}, "notes_on_the_results": {"notes": ["The free electrons' plasma energy is 2.78 eV (3.1 across c and 2.0 along c). The plasmon is given for light polarised across c, where the crystal conducts best. That polarisation's ε₁ first rises through zero at 0.74 eV, but with an ε₂ of 4.9 that is too damped to count as a plasmon. With such a loss a zero counts only if its width is under a fifth of its energy, and this one's width is 0.15 eV, which depends on the assumed damping. The lowest zero that is sharp, or has little loss, is the plasmon at 16.30 eV.", "Up to 8 eV, the mean ε₂ of the transitions between bands has a local peak of 22 at 1.8 eV. For light polarised across c, the ε₂ of the transitions between bands is already over 1 at 0.3 eV, the lowest energy that is looked at, so no onset is given. A clear window, in which it stays under 1 just above the plasmon, is looked for only where the plasmon lies under 5 eV.", "Between 0.5 and 5 eV, a small sphere of it in water absorbs with its most prominent peak at 0.70 eV, where its cross-section for each volume is 9.0 μm² per μm³ and ε is −2.9 + 5.6i for the polarisation that absorbs most. By 5 eV that cross-section has risen further, to 48. The sphere's plasmon needs ε₁ near −3.5 and a small ε₂.", "From 0.50 eV to 0.65 eV the crystal is hyperbolic: ε₁ is negative for one polarisation and positive for another, and in both larger in size than ε₂. The loss matters least at 0.53 eV, where ε is −21 + 11i across c and 5.8 + 3.0i along c. Its lower end is set by the positive ε₁, and just beyond it ε is 3.1 + 3.6i along c. Its upper end is set by the negative ε₁, and just beyond it ε is −6.0 + 6.4i across c.", "The remaining notes are on the crystal's structure and ground state.", "Learned potentials relaxed some other structures of this formula and put them higher, and DFT didn't calculate them, so one may still be lower."]}, "run_times": {"this_property": ["r²SCAN single point with independent-particle optics (6 atoms, 1,152 k-points, 68 empty bands, spin-polarised): 23 min on 4 vCPUs (AMD EPYC)."]}}